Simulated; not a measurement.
{"formula": "CuMgO2", "space_group": "I4_1/amd", "property": "a calculation that gave no result", "of": {"calculation": "magnetocrystalline anisotropy", "settings": {"functional": "r2SCAN", "self-consistent": false}}, "method": {"name": "magnetocrystalline anisotropy, for the crystal as relaxed in r²SCAN+U (U = 3 eV on Cu)", "program": "dft"}, "notes": ["The remaining notes are on the crystal's structure and ground state.", "In our tests on ten oxides and oxychlorides of divalent Cu, the gap in r²SCAN with a U missed measured ones by 0.4 eV on average, and was from 1.0 too narrow to 0.4 too wide.", "r²SCAN+U can choose the wrong magnetic order, or give one to a crystal that really has none."], "structure": {"origin_choice": 2, "cell": {"a": 4.028, "c": 9.375}, "sites": [["Cu", "4a", 0, 0.75, 0.125], ["Mg", "4b", 0, 0.25, 0.375], ["O", "8e", 0, 0.25, 0.1412]], "relaxed_in": "r²SCAN+U (U = 3 eV on Cu)", "starting_structure": "a calculated one from the Alexandria database"}, "ground_state": {"method": "r²SCAN+U", "program": "dft", "energy_above_hull_meV_per_atom": 49, "magnetic_order": "antiferromagnetic"}, "notes_on_the_results": {"notes": ["The anisotropy is not settled, since second variation couldn't be solved, and self-consistent runs alone aren't made for an order of so low a symmetry. The finest k-mesh has 90 points, with a smearing of 0.05 eV.", "The remaining notes are on the crystal's structure and ground state.", "Another structure of this formula, one from the Materials Project in space group Cmme, lies 20 meV per atom below the crystal."]}, "run_times": {"this_calculation": ["r²SCAN single point with force-theorem magnetic anisotropy, stopped by an error (16 atoms, 64 k-points, spin-polarised): 21 s on 16 vCPUs (AMD EPYC).", "r²SCAN single point, 2 runs (16 atoms, spin-polarised): 34 s (64 k-points) and 44 s (90 k-points) on 4 vCPUs (AMD EPYC).", "pymatgen, Ewald sums of magnetic dipoles: 1 s on 4 vCPUs (Intel Xeon).", "Together these used 11 vCPU-minutes."]}}